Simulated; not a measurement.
{"material": "amorphous Sn₅₂Zn₂₈Al₂₀ oxide", "family": "amorphous oxide semiconductors", "design": {"base": "Sn", "second": "Zn", "second_percent": 28, "third": "Al", "third_percent": 20, "fourth": null, "fourth_percent": 0}, "nominal_atomic_percent": {"Al": 7.63, "O": 61.83, "Sn": 19.85, "Zn": 10.69}, "method": "One cell of this glass, which learned potentials quenched from the melt and DFT then relaxed. One cell's values scatter about the glass's. Springs kept the hot anions from pairing. So fast a quench leaves more disorder than a real glass has, and the composition may really crystallise or unmix. VASP then calculated the cells in r²SCAN+rVV10 at one k-point, without spin. A cell counts as relaxed if no force is over 0.15 eV/Å. A learned potential proposes how the ions follow a strain or a field, and directions in which it slides are pinned. That can leave one cell's modulus a fifth too high. The moduli are Voigt's averages, an upper bound. Neighbours are counted within 1.32 times the cation's usual distance to its three nearest anions, and their means are over the cations. The mean bond length averages each kind of bond's median. The formation energy is from the elements' crystals and molecules, whose runs had their own cutoff and k-meshes, with no correction. The electrons' responses are plain r²SCAN's. ε∞ is from our DFT code, by perturbation theory on a 3×3×3 mesh, with the cells as VASP had relaxed them. The ions' part of κ is VASP's, with Born charges from a finite field at one k-point. The spectrum is VASP's, of independent electrons on a 3×3×3 mesh, with the empty bands raised by HSE06's shift. Tauc's line is fitted where α is 30,000 to 200,000 per cm, and no gap is given where it ends well below the cells' lowest transitions. The index is at 633 nm, from our DFT code's ε∞, with that spectrum's dispersion.", "check_against_measurements": {"summary": "Against measurements on dense films and bulk glasses of oxides and oxynitrides, this method's mean error, and its root-mean-square error in a change, were: density 1% low and 5% (45 cases); Young's modulus 18% low and 21% (29 cases); index 1% high and 3% (34 cases); dielectric constant κ 3% low and 37% (76 cases); Tauc gap 13% low and 23% (31 cases, and 1 with no value). Over amorphous materials of all sorts, they were 1% high and 2% for 50 bond lengths, and 1% high and 13% for 53 coordination numbers. No formation energy or thermal conductivity was compared. Those cases had ε∞ from VASP's finite field at one k-point, so the index and κ with our DFT code's ε∞ haven't been compared with measurements.", "properties": {"density": {"bar": "met", "least_change_taken_as_resolved": "12%"}, "Young's modulus": {"bar": "missed, with an error in a change of 21% (23% among films), against a bar of 11% and 64% for predicting no change", "least_change_taken_as_resolved": "26%"}, "refractive index": {"bar": "missed, with an error in a change of 4.1% among films, against a bar of 3.5% and 19% for predicting no change", "least_change_taken_as_resolved": "7%"}, "dielectric constant κ": {"bar": "missed, with an error in a change of 37% (45% among films), against a bar of 15% and 90% for predicting no change", "least_change_taken_as_resolved": "57%"}, "mean bond length": {"bar": "missed, with an error in a change of 2.7% among films, against a bar of 2% and 22% for predicting no change", "least_change_taken_as_resolved": "4%"}, "mean coordination number": {"bar": "missed, with an error in a change of 13% (15% among films), against a bar of 10% and 69% for predicting no change", "least_change_taken_as_resolved": "17%"}}}, "atoms_in_the_cell": {"Al": 8, "O": 63, "Sn": 20, "Zn": 11}, "density_g_per_cm3": 5.872, "youngs_modulus_gpa": 117.575, "mean_coordination": 5.154, "mean_bond_length_angstrom": 2.01, "formation_energy_ev_per_atom": -2.002, "static_dielectric_constant": 13.952, "refractive_index": 2.04, "bulk_modulus_gpa": 110.869, "shear_modulus_gpa": 44.426, "electronic_dielectric_constant": 3.994, "hse06_gap_between_levels_at_gamma_ev": 2.282, "failures": [], "structure_from_the_learned_potential": {"cubic_cell_side_angstrom": 10.695, "positions_angstrom": {"Al": [[0.768, 1.756, 10.503], [8.573, 5.762, 7.306], [2.817, 10.144, 3.821], [4.812, 5.241, 9.886], [0.322, 8.514, 2.882], [3.625, 4.277, 7.116], [7.547, 9.141, 9.979], [2.395, 1.917, 5.654]], "O": [[8.954, 10.671, 2.08], [8.725, 1.279, 9.285], [1.02, 5.302, 1.273], [7.065, 6.653, 6.951], [6.833, 1.762, 2.145], [0.835, 6.544, 9.152], [1.629, 7.765, 6.064], [5.928, 9.307, 6.096], [2.496, 5.258, 5.859], [7.143, 6.921, 3.963], [3.75, 8.731, 4.254], [6.592, 9.676, 2.998], [10.328, 4.482, 7.105], [9.298, 9.453, 9.998], [9.977, 7.986, 1.538], [8.588, 9.626, 7.461], [9.782, 8.012, 4.065], [8.503, 10.299, 5.088], [3.496, 2.498, 4.451], [3.525, 8.366, 7.952], [0.437, 1.593, 8.763], [2.301, 4.868, 8.223], [3.045, 2.612, 7.083], [6.943, 10.595, 0.122], [7.91, 4.353, 8.431], [6.155, 1.323, 7.895], [3.484, 5.634, 3.244], [5.299, 4.137, 6.252], [4.659, 3.995, 8.698], [10.138, 2.143, 0.925], [1.073, 10.076, 3.342], [7.517, 3.163, 0.19], [1.63, 7.396, 3.194], [9.295, 2.228, 3.618], [4.246, 3.338, 1.822], [4.816, 6.818, 5.717], [4.428, 1.598, 10.382], [1.517, 2.64, 2.457], [1.756, 8.119, 0.478], [0.744, 2.243, 5.201], [5.3, 6.724, 9.155], [8.802, 4.996, 1.732], [10.343, 4.771, 3.91], [2.699, 0.158, 5.467], [6.587, 1.342, 5.052], [2.848, 0.148, 8.425], [4.469, 9.544, 10.602], [8.888, 6.638, 9.432], [8.25, 4.795, 5.706], [3.316, 5.575, 0.063], [6.385, 9.232, 8.686], [3.707, 0.282, 2.549], [4.459, 7.744, 1.794], [0.865, 9.192, 8.952], [9.854, 7.0, 6.813], [1.763, 0.425, 0.413], [7.291, 7.924, 0.506], [2.076, 2.928, 10.42], [0.305, 10.102, 6.598], [6.255, 4.133, 3.703], [10.207, 4.124, 9.922], [6.141, 5.202, 0.422], [8.943, 2.099, 6.708]], "Sn": [[2.769, 6.718, 1.657], [10.475, 7.818, 10.281], [3.002, 6.914, 4.735], [7.744, 0.668, 3.56], [5.482, 7.875, 7.504], [2.619, 9.563, 9.995], [2.266, 9.558, 6.965], [7.107, 0.144, 6.621], [9.727, 3.368, 5.299], [3.215, 1.741, 1.255], [8.244, 1.296, 0.61], [8.191, 5.092, 10.473], [1.519, 4.843, 10.056], [1.028, 6.055, 7.138], [10.081, 10.568, 8.438], [6.211, 3.648, 1.781], [9.625, 8.791, 5.858], [6.403, 5.556, 5.222], [9.527, 2.973, 8.402], [10.493, 3.851, 2.108]], "Zn": [[2.925, 3.858, 3.313], [5.817, 8.463, 4.321], [5.318, 2.716, 4.796], [6.284, 3.247, 7.872], [0.327, 1.176, 3.511], [8.918, 6.197, 3.517], [5.425, 7.668, 0.158], [5.51, 0.266, 9.488], [5.048, 9.716, 1.802], [3.365, 2.052, 8.855], [8.127, 8.793, 1.998]]}}, "structure_relaxed_by_dft": {"cubic_cell_side_angstrom": 10.688, "positions_angstrom": {"Al": [[0.773, 1.756, 10.494], [8.558, 5.811, 7.394], [2.813, 10.151, 3.834], [4.806, 5.221, 9.866], [0.325, 8.514, 2.869], [3.624, 4.281, 7.092], [7.558, 9.118, 9.941], [2.371, 1.922, 5.653]], "O": [[8.963, 10.667, 2.094], [8.738, 1.296, 9.308], [1.036, 5.33, 1.252], [7.062, 6.678, 6.942], [6.785, 1.733, 2.139], [0.814, 6.541, 9.134], [1.652, 7.753, 6.078], [5.868, 9.295, 6.094], [2.46, 5.225, 5.809], [7.137, 6.917, 3.967], [3.743, 8.726, 4.253], [6.59, 9.655, 2.976], [10.359, 4.455, 7.117], [9.306, 9.439, 9.969], [9.982, 7.973, 1.518], [8.575, 9.616, 7.465], [9.779, 8.011, 4.046], [8.449, 10.252, 5.085], [3.483, 2.479, 4.448], [3.502, 8.351, 7.994], [0.447, 1.593, 8.752], [2.376, 4.97, 8.209], [2.988, 2.638, 7.087], [6.977, 10.562, 0.112], [7.897, 4.339, 8.459], [6.14, 1.319, 7.912], [3.498, 5.631, 3.24], [5.29, 4.133, 6.245], [4.657, 3.964, 8.69], [10.143, 2.152, 0.932], [1.075, 10.072, 3.336], [7.558, 3.187, 0.256], [1.628, 7.389, 3.188], [9.229, 2.212, 3.644], [4.229, 3.354, 1.845], [4.79, 6.783, 5.744], [4.448, 1.613, 10.405], [1.509, 2.66, 2.447], [1.776, 8.116, 0.466], [0.721, 2.24, 5.186], [5.32, 6.699, 9.143], [8.844, 5.084, 1.699], [10.305, 4.757, 3.898], [2.689, 0.159, 5.483], [6.551, 1.317, 5.065], [2.878, 0.159, 8.416], [4.489, 9.526, 10.601], [8.869, 6.606, 9.314], [8.236, 4.775, 5.783], [3.326, 5.575, 0.057], [6.378, 9.222, 8.663], [3.695, 0.28, 2.549], [4.478, 7.72, 1.806], [0.877, 9.201, 8.928], [9.855, 6.982, 6.781], [1.78, 0.429, 0.396], [7.329, 7.865, 0.458], [2.082, 2.933, 10.397], [0.296, 10.081, 6.581], [6.286, 4.123, 3.711], [10.223, 4.137, 9.93], [6.122, 5.197, 0.423], [8.94, 2.073, 6.735]], "Sn": [[2.776, 6.71, 1.654], [10.492, 7.825, 10.259], [3.0, 6.904, 4.728], [7.717, 0.66, 3.568], [5.453, 7.858, 7.501], [2.643, 9.554, 9.976], [2.261, 9.548, 6.974], [7.061, 0.118, 6.634], [9.691, 3.36, 5.306], [3.214, 1.752, 1.265], [8.244, 1.294, 0.63], [8.159, 5.134, 10.469], [1.539, 4.849, 10.028], [1.024, 6.046, 7.113], [10.071, 10.579, 8.412], [6.191, 3.636, 1.793], [9.597, 8.778, 5.85], [6.42, 5.55, 5.235], [9.531, 2.986, 8.412], [10.499, 3.888, 2.076]], "Zn": [[2.888, 3.87, 3.348], [5.813, 8.456, 4.311], [5.309, 2.711, 4.793], [6.29, 3.24, 7.856], [0.297, 1.179, 3.484], [8.921, 6.222, 3.47], [5.434, 7.646, 0.163], [5.516, 0.265, 9.507], [5.024, 9.697, 1.816], [3.407, 2.06, 8.843], [8.117, 8.79, 1.97]]}}, "run_times": ["r²SCAN response to a field in our DFT code, 4 runs (100 to 102 atoms): 26 to 33 s each on one H100."]}